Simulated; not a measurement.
{"formula": "Mn3Rh", "space_group": "I4/mmm", "property": "magnetic moments under pressure", "method": {"name": "r²SCAN, from cells of slightly less and more volume with the shape and atoms relaxed, at 0 K", "program": "dft", "known_error": "In our tests of r²SCAN on three strongly magnetic metals, the net moment's fall with pressure was within 12% of the measured one in two of them, but three times too small in YFe₂, and in 29 crystals whose d ln m/d ln V was 1 or more, another meta-GGA found no magnetic order in half, and typically differed by a factor of two in the rest."}, "notes": ["r²SCAN can give V, Cr or Mn moments that are too large, or that the real metal lacks, and may then make it far too soft. In one test, on ten metals in which a third or more of the atoms were of those elements and had at least 1 μB, three bulk moduli were 24 to 43% below the measured ones, and the rest within 18%.", "The remaining notes are on the crystal's structure and ground state.", "r²SCAN can give a metal moments that are too large, or that the real one lacks, and can choose the wrong order.", "r²SCAN's large moments on Mn made several metals' volumes over 5% too large in our tests."], "caution": "The crystal's structure or ground state is in some doubt; see the notes after the results.", "structure": {"cell": {"a": 3.839, "c": 15.272}, "sites": [["Mn", "4c", 0, 0.5, 0], ["Mn", "4d", 0, 0.5, 0.25], ["Mn", "4e", 0, 0, 0.1222], ["Rh", "4e", 0, 0, 0.3761]], "relaxed_in": "r²SCAN", "starting_structure": "a calculated one from the Alexandria database"}, "values": {"log_moment_slope_with_log_volume": 0.64, "hydrostatic_bulk_modulus_GPa": 120}, "ground_state": {"method": "r²SCAN", "program": "dft", "energy_above_hull_meV_per_atom": 8, "magnetic_order": "ferrimagnetic"}, "notes_on_the_results": {"notes": ["With 2% less and more volume (steps of 0.02 in ln V), and the shape and atoms relaxed, in the same magnetic order, the pressure changes by +2.52 and −2.30 GPa, which is a bulk modulus of 120 GPa. Each 1% of volume changes a by 0.34% and c by 0.33%.", "The integral of the spin density's size, which is 3.06 μB per atom, changes by −1.31% when squeezed and by +1.26% when stretched, so d ln m/d ln V is 0.64. The net moment changes by +0.014 and −0.015 μB per formula unit.", "The remaining notes are on the crystal's structure and ground state.", "The crystal lies 8 meV per atom above another structure of this formula, a measured one (COD 1523211) in space group Pm-3m.", "A non-collinear magnetic order, of which none was calculated, is likely to be lower.", "In its magnetic order, a distortion shifts atoms by up to 0.02 Å, which is averaged out in the structure that is given."]}, "run_times": {"this_property": ["r²SCAN relaxation in a fixed cell, 7 runs (8 atoms, 800 k-points, spin-polarised): from 13 s (1 step) to 32 s (3 steps) on 16 vCPUs (Intel Xeon), summing to 2.9 min."]}}